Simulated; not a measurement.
{"formula": "RhPt5Zn4", "space_group": "P4/mmm", "property": "electric field gradients and quadrupole couplings", "method": {"name": "r²SCAN", "program": "dft", "known_error": "These runs use the DFT code's usual PAW data, as the ground state did."}, "notes": ["The gradients are for atoms at rest. Vzz is the tensor's principal value of largest size. A coupling is the size of eQVzz/h, for the isotope's tabulated quadrupole moment Q (Stone, IAEA, INDC(NDS)-0833, 2021). A site's number counts its element's sites in the structure's order.", "Spin–orbit coupling is left out, which can move the gradients at and beside Pt. In our tests it moved some heavy elements' by next to nothing, and Bi's in Bi₂Se₃ by over half.", "The gradients are those of the magnetic state, whose order, uneven filling of the orbitals or slight distortion can give a site a gradient or an asymmetry that the structure's symmetry forbids. Where it makes a site's atoms differ, the largest is given. An NQR line leaves out the hyperfine field of that order, which would split it.", "The remaining notes are on the crystal's structure and ground state.", "The magnetic orders were compared without spin–orbit coupling, which is strong on Rh, and can change which is lowest.", "r²SCAN can give a metal moments that are too large, or that the real one lacks, and can choose the wrong order."], "caution": "Some of these results are doubtful; see the notes after them.", "values": {"sites": {"Rh": {"Vzz_1e21_V_per_m2": -2.99, "asymmetry": 0.0}, "Pt1": {"Vzz_1e21_V_per_m2": 22.0, "asymmetry": 0.0, "Vzz_axis": "along c"}, "Pt2": {"Vzz_1e21_V_per_m2": 6.33, "asymmetry": 0.0, "Vzz_axis": "along c"}, "Pt3": {"Vzz_1e21_V_per_m2": 21.5, "asymmetry": 0.0, "Vzz_axis": "along c"}, "Zn1": {"Vzz_1e21_V_per_m2": -2.66, "asymmetry": 0.0, "isotope": "67Zn", "quadrupole_coupling_size_MHz": 7.84, "highest_NQR_line_MHz": 2.35}, "Zn2": {"Vzz_1e21_V_per_m2": -2.72, "asymmetry": 0.0, "isotope": "67Zn", "quadrupole_coupling_size_MHz": 8.02, "highest_NQR_line_MHz": 2.41}}}, "structure": {"cell": {"a": 2.814, "c": 18.026}, "sites": [["Rh", "1a", 0, 0, 0], ["Pt", "1d", 0.5, 0.5, 0.5], ["Pt", "2h", 0.5, 0.5, 0.1062], ["Pt", "2h", 0.5, 0.5, 0.3035], ["Zn", "2g", 0, 0, 0.2044], ["Zn", "2g", 0, 0, 0.4016]], "relaxed_in": "r²SCAN", "starting_structure": "a calculated one from the Alexandria database"}, "ground_state": {"method": "r²SCAN", "program": "dft", "energy_above_hull_meV_per_atom": 20, "magnetic_order": "ferromagnetic"}, "notes_on_the_results": {"notes": ["By Löwdin's projections in the DFT code, Pt1's d orbitals hold 9.31 electrons, and dxy + dx²−y² − (dxz + dyz)/2 − dz² is −0.07, with z along the axis of Vzz; Pt2's d orbitals hold 9.11 electrons, and dxy + dx²−y² − (dxz + dyz)/2 − dz² is −0.07, with z along the axis of Vzz; Pt3's d orbitals hold 9.31 electrons, and dxy + dx²−y² − (dxz + dyz)/2 − dz² is −0.07, with z along the axis of Vzz. These counts move charge from anions to cations, so they compare only between sites with like neighbours, and to about 0.03 electron. A positive imbalance makes Vzz more positive, but uneven p orbitals, which aren't counted, often outweigh it.", "The gradient at Pt1, Pt2 and Pt3 is what is left of large parts that cancel.", "At Rh, Zn1 and Zn2, a coarser mesh of k-points may change the gradient by up to a quarter, or by 0.04 × 10²¹ V/m² where it is small.", "We haven't compared a gradient at Pt1, Pt2 and Pt3 with measurement, so the known error doesn't cover it."]}, "run_times": {"this_property": ["r²SCAN single point with electric field gradients (10 atoms, 2,646 k-points, spin-polarised): 1.8 min on 16 vCPUs (Intel Xeon).", "r²SCAN single point with electric field gradients on a coarser k-mesh as a check (10 atoms, 1,296 k-points, spin-polarised): 99 s on 4 vCPUs (Intel Xeon).", "r²SCAN single point (10 atoms, 676 k-points, spin-polarised): 32 s on 16 vCPUs (AMD EPYC).", "Together these used 43 vCPU-minutes."]}}